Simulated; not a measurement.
{"formula": "Co2TiSn", "space_group": "Fm-3m", "property": "relaxed structure and ground state", "method": {"name": "BLYP", "program": "dft", "in_general": "The crystal is relaxed with density functional theory in a plane-wave PAW code, using BLYP, a GGA functional, with spin. DFT starts from a learned potential's guess (PET-MAD or PET-OMat) where that lies near the starting structure, and from the starting structure too where the guess goes far. A few collinear magnetic orders are tried wherever a moment survives, and the relaxation keeps the starting symmetry unless such an order lowers it. All this is at 0 K, for perfectly ordered crystals, without zero-point energy, spin–orbit coupling, a Hubbard U or long-range dispersion forces."}, "structure": {"cell": {"a": 6.177}, "sites": [["Co", "8c", 0.25, 0.25, 0.25], ["Ti", "4a", 0, 0, 0], ["Sn", "4b", 0.5, 0.5, 0.5]], "relaxed_in": "BLYP", "starting_structure": "a measured one from the Crystallography Open Database", "before_relaxation": {"space_group": "Fm-3m", "cell": {"a": 6.076}, "sites": [["Co", "8c", 0.25, 0.25, 0.25], ["Ti", "4a", 0, 0, 0], ["Sn", "4b", 0.5, 0.5, 0.5]]}}, "values": {"volume_Å3_per_atom": 14.73, "density_g_per_cm3": 8.02, "formation_energy_eV_per_atom": -0.233, "band_gap_eV": 0.0, "magnetic_order": "ferromagnetic", "net_spin_moment_μB_per_formula_unit": 2.0, "largest_atomic_spin_moment_μB": 1.07}, "measured": ["Measured at an unlisted temperature: a = 6.076 Å (Journal of Magnetism and Magnetic Materials 30, 374, 1983; COD 1525529). The relaxed volume is 5.1% larger."], "notes_on_the_results": {"notes": ["Relaxed Co₂TiSn: space group Fm-3m, 4 atoms in the primitive cell, 14.73 Å³ per atom, 8.02 g/cm³", "Neighbours: Co has 4 Ti at 2.67 Å, 4 Sn at 2.67 Å and 6 Co at 3.09 Å. Ti has 8 Co at 2.67 Å and 6 Sn at 3.09 Å. Sn has 8 Co at 2.67 Å and 6 Ti at 3.09 Å.", "Formation energy: −0.233 eV per atom, from ferromagnetic hcp Co (space group P6_3/mmc), hcp Ti (space group P6_3/mmc) and grey Sn (space group Fd-3m).", "Magnetism: ferromagnetic, with a net moment of 2.00 μB per formula unit (μ₀M = 0.396 T). The moments within atomic spheres, whose radii are about 0.4 of each atom's shortest bond and so grow with it, are Co 1.07, Ti −0.05 μB.", "This is the lowest state found from eight collinear starts. On the structure relaxed from parallel spins, rougher runs with fewer k-points give the states these energies in meV per Co, by the share of Co–Co pairs that are opposed: parallel, 0; 1/6 at 3.09 Å, +40; half at 3.09 Å (0.8 μB on Co), +71; 1/3 at 3.09 Å, +74. With each relaxed and with the full k-points, the best other state of short period lies 61 meV per Co higher. An order that turns over less often, as with two layers up and two down, or unevenly, as with one spin in four, lies closer to parallel spins, at +40 meV per Co in the rougher runs, but isn't counted as the best other state. The list leaves out further states, from +88 up.", "Band gap (BLYP): none, so it is a metal. Its electrons could fill whole bands, but these overlap the next by at least 0.78 eV. The density of states at the Fermi level, averaged over about 0.1 eV, is 0.28 per eV per atom. Its spin polarisation is 100%, in favour of the majority spin. It is a half-metal: the minority spin has a gap of 0.45 eV, with the Fermi level 0.18 eV above the gap's lower edge."]}, "run_times": {"this_calculation": ["BLYP single point, 9 runs: from 3 s (4 atoms, 6×6×6 k-mesh, spin-polarised) to 12 s (8 atoms, 720 k-points, spin-polarised) on 4 vCPUs (AMD EPYC), summing to 52 s.", "BLYP relaxation, 3 runs (spin-polarised): from 5 s (4 atoms, 9×9×9 k-mesh, 5 steps) to 15 s (8 atoms, 288 k-points, 7 steps) on 4 vCPUs (AMD EPYC), summing to 29 s.", "BLYP single point, 2 runs (4 atoms, 8×8×8 k-mesh, spin-polarised, light settings): 4 to 8 s each on 4 vCPUs (AMD EPYC).", "BLYP single point with band energies, 2 runs (4 atoms, 15×15×15 k-mesh, spin-polarised): 5 s (bands at 11 k-points) and 8 s (bands at 132 k-points) on 4 vCPUs (AMD EPYC).", "Together these used 7.1 vCPU-minutes."]}}